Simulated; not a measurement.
{"film": "amorphous In–Ga–Zn oxide (In:Ga:Zn = 2:2:1)", "defect": "one added H", "method": "Plane-wave PAW DFT in VASP 6.6.1, with the potentials In_d, Ga_d_GW, Zn, O and H, at 450 eV, in a periodic amorphous cell of about 72 metal atoms, made self-consistent at the one k-point (¼, ¼, ¼). Each run begins with a rough one in PBEsol, which in a charged cell gives a BRMIX warning, as it starts from neutral atoms. Every run is a single point at a structure that r²SCAN relaxed in our DFT code, in a cell that a learned potential had quenched. A defect's structure is a minimum from a search about one site. It needn't be the lowest there, nor its charge the stable one. The cell has one defect for about 100 O, and a uniform background cancels any charge. Its O are matched to the perfect film's by the least movement, which also names any vacant site, and a distance from the defect is from the nearest of that site and its H. r²SCAN and LAK are meta-GGAs, and HSE06 is a screened hybrid. A quadrupole coupling, as NMR sees it, is C_Q = eQV_zz/h, where V_zz is the largest principal value in size of the electric field gradient at the nucleus, with the atoms at rest and no spin. η is that tensor's asymmetry, from 0 to 1, and near 1 the sign of C_Q means little. Q is 2.85783 for ²H, −25.58 for ¹⁷O, 772 for ¹¹⁵In, 107 for ⁷¹Ga and 122 for ⁶⁷Zn, in mb (Pyykkö, Mol. Phys. 116, 1328, 2018), the last good to 8%. The cores are frozen, so their polarisation is left out. The atoms described are any H, any hydroxyl's O, the nearest metal to any H on metal and, where electrons are trapped, the nearby metal or pair of metals whose spheres gain most s electrons in r²SCAN. Beside an H, those must also match the metals that hold the electrons in our DFT code. If that leaves no O or no metal, the most changed one is added, which is that within 4 Å whose 1s level the defect moves most, up or down. In, Ga and Zn count as bonded to O within 2.65, 2.35 and 2.5 Å, and to H within 2.45, 2.2 and 2.25, and H to O within 1.3.", "film's_making": "The film is modelled by 8 cubic, periodic and stoichiometric cells of 168 atoms, with no surface and no hydrogen of their own. A learned potential cooled each from a melt, at 10 K/ps from 1,900 to 700 K, at no pressure. r²SCAN relaxed the cells to zero pressure, though a cube keeps a shear stress of about 1 GPa, and aged them: it put a vacancy (neutral, and +2) or a proton at each O, or a hydride beside each metal atom, relaxed, undid that and relaxed again, and kept any form that was over 0.04 eV lower with no O–O or metal–metal bond. A wider search can still find lower ones. A sputtered or ALD film isn't made so, and its structure may differ.", "known_errors": "Against PySCF's r²SCAN with all electrons in 11 small molecules, the gradients at In, Ga and Zn were on average 10 to 12% too small with the usual potentials, and 2 to 4% with semicore ones, which free the next s and p shells. With either they were about 4% too small at O, and 3% too large at H. In four cells of amorphous InGaZnO₄, semicore potentials raised In's by 10%, Ga's by 9% and Zn's by 4%. No value here is corrected for that. In five defects' cells with the usual potentials, a cutoff of 600 eV or four k-points moved an element's in r²SCAN by under 1% on average. No larger cell was tried, and no second code has repeated a film.", "lab_check": "Against seven measured couplings of Zn, Ga and O in crystalline oxides and hydroxides, r²SCAN's median miss was 20%, which misses our bar of 15%, LAK's 20% and HSE06's 18%. r²SCAN's were 20 to 26% too small at three Ga, 43% at the one Zn, and up to 17% too large at three O. With semicore potentials, which we tried afterwards, its median miss was 18%. We found none at In or H, or in a film.", "series": "Quadrupole couplings: added H atoms in amorphous In–Ga–Zn oxide (In:Ga:Zn = 2:2:1)", "cell": {"name": "cell 2, site 91", "atoms_with_no_defect": "In28 Ga28 Zn14 O98", "side_Å": 12.9, "film's_density_g/cm³": 5.88}, "charge": "−1", "hydrogen_is": "H on metal", "atoms_within_4_Å_of_the_defect_or_described_below,_by_their_numbers_in_this_cell,_xyz_in_Å": "H 168: 0.00 0.00 0.00; Zn 68: -1.38 0.77 0.28; In 16: 0.21 -2.05 -0.46; O 103: 1.40 -0.83 -1.78; O 73: -0.82 0.94 2.33; Ga 34: 2.35 0.58 -1.14; O 82: -1.16 -2.09 1.21; In 20: 1.33 1.29 2.15; O 76: -1.28 2.63 -0.49; O 70: 2.91 0.64 0.70; O 83: -3.24 0.53 0.15; O 95: -0.87 -2.08 -2.41; In 18: -0.56 -1.26 3.01; O 134: 1.48 -0.76 2.90; O 102: 2.01 2.38 -1.32; O 96: 2.31 -2.47 0.33; Zn 69: -1.22 -0.23 -3.43; O 152: -2.40 1.09 -2.62; In 13: 0.39 3.73 -0.30; O 91: 1.54 3.19 1.34", "about_this_form": ["This form came from a search for H on metal, which usually isn't the lowest at this charge: in r²SCAN a hydroxyl beside a metal–metal bond is often lower.", "The film doesn't go back once this defect is undone, so its changes include a lasting rearrangement."], "nuclei": [{"nucleus": "²H of atom 168", "is": "an H on metal", "neighbours_(and_how_many_O_each_metal_has)": "Zn at 1.61 Å (3 O), In at 2.11 Å (5 O); nearest O at 2.42 and 2.65 Å", "C_Q_MHz": {"r²SCAN": 0.059, "LAK": 0.061, "HSE06": 0.06}, "η": {"r²SCAN": 0.29, "LAK": 0.29, "HSE06": 0.3}}, {"nucleus": "¹⁷O of atom 103", "is": "the most changed O within 4 Å", "neighbours_(and_how_many_O_each_metal_has)": "Ga at 1.81 Å (4 O), Zn at 2.00 Å (5 O), In at 2.16 Å (5 O)", "from_the_defect_Å": 2.41, "in_the_perfect_film": "Ga at 1.86 Å (4 O), Zn at 2.08 Å (4 O), In at 2.14 Å (5 O)", "moved_from_there_Å": 1.99, "in_the_perfect_film_in_r²SCAN": {"C_Q_MHz": 4.63, "η": 0.89}, "C_Q_MHz": {"r²SCAN": -4.46, "LAK": -4.3, "HSE06": -4.61}, "η": {"r²SCAN": 0.25, "LAK": 0.24, "HSE06": 0.24}}, {"nucleus": "⁶⁷Zn of atom 68", "is": "the nearest metal to an H on metal", "neighbours": "O at 1.88, 2.01 and 2.14 Å; H at 1.61 Å; nearest metal In at 3.27 Å", "from_the_defect_Å": 1.61, "in_the_perfect_film": "O at 1.89, 1.98, 2.08 and 2.12 Å; nearest metal In at 3.22 Å", "moved_from_there_Å": 0.1, "in_the_perfect_film_in_r²SCAN": {"C_Q_MHz": -19.5, "η": 0.94}, "C_Q_MHz": {"r²SCAN": -26.7, "LAK": -27.2, "HSE06": -28.4}, "η": {"r²SCAN": 0.68, "LAK": 0.68, "HSE06": 0.65}}], "other_atoms_within_4_Å": {"columns": "the atom (and its neighbours), its distance from the defect in Å, C_Q in MHz in the perfect film in r²SCAN, the same here in r²SCAN, LAK and HSE06, and η here in r²SCAN", "rows": ["In 16 (5 O and 1 H, was 5 O) 2.11 -161 -177 -174 -186 0.48", "O 73 (In3Zn) 2.64 -2.63 -2.52 -2.33 -2.75 0.47", "Ga 34 (4 O) 2.67 16.9 -28.8 -28.9 -30.1 0.92", "O 82 (In3) 2.68 5.35 5.80 5.33 6.12 0.22", "In 20 (5 O) 2.84 -218 -227 -225 -238 0.68", "O 76 (In2Zn) 2.96 5.26 4.88 4.52 5.09 0.38", "O 70 (In4Ga) 3.06 1.68 2.21 2.12 2.26 0.49", "O 83 (InZn2) 3.29 4.65 4.01 3.69 4.27 0.41", "O 95 (In2GaZn, was InGaZn) 3.30 4.66 0.84 0.84 0.89 0.76", "In 18 (5 O) 3.31 -192 -193 -192 -206 0.63", "O 134 (In4) 3.34 -3.02 -2.59 -2.40 -2.75 0.59", "O 102 (In2Ga, was InGa2) 3.38 -4.73 -4.34 -4.13 -4.45 0.38", "O 96 (In2GaZn) 3.39 1.82 2.12 1.97 2.27 0.35", "Zn 69 (4 O) 3.65 -12.2 -16.0 -16.2 -16.7 0.36", "O 152 (InGaZn) 3.71 5.94 6.18 5.82 6.37 0.35", "In 13 (5 O, was 4 O) 3.76 241 189 188 198 0.47", "O 91 (In3Zn, was In3) 3.78 3.32 -3.27 -3.04 -3.41 0.73"]}, "run_times": ["r²SCAN ground state, with core levels and field gradients, in VASP, 2 runs (168 to 169 atoms): 610 to 754 s each on 16 vCPUs (Intel Xeon).", "LAK ground state, with core levels and field gradients, in VASP (169 atoms): 1,007 s on 16 vCPUs (AMD EPYC).", "HSE06 ground state, with core levels and field gradients, in VASP (169 atoms): 3,009 s on 16 vCPUs (Intel Xeon)."]}